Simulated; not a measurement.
{"formula": "MnPd6Ge", "space_group": "P4/mmm", "property": "magnetocrystalline anisotropy and orbital moments", "method": {"name": "r²SCAN with spin–orbit coupling, in the projected form, by second variation, summed by tetrahedra", "program": "dft", "known_error": "On 20 ferromagnetic metals in our tests, given their measured structures and orders, it had the measured easy direction for 16 and the anisotropy constant within a factor of two for 10, but another order can reverse its sign. r²SCAN has no unique form for spins that can tilt. On 60 random magnets with small cells, in the DFT code but with smearing, older PAW data and coarser k-meshes, the spin–orbit part in its multicollinear form, which we trust less, differed from the projected form's by a median of 21%, and had the other sign for 6. In the projected form, second variation came within 10% of self-consistent runs for 56 of the 58 of those that had both."}, "notes": ["The anisotropy is for 0 K, and includes the dipolar energy. We haven't tested the orbital moments against measurements.", "An element's sites are numbered as they come in the structure.", "The remaining notes are on the crystal's structure and ground state.", "r²SCAN can give a metal moments that are too large, or that the real one lacks, and can choose the wrong order."], "values": {"anisotropy_constant_MJ_per_m3": -0.17, "anisotropy_energy_meV_per_magnetic_atom": -0.12, "easy_plane_at_right_angles_to": "c", "direction_is_clear_of_the_k_point_error": true, "field_that_turns_it_out_of_the_plane_T": 0.88, "spin_magnetisation_T": 0.48, "orbital_moments_μB": {"spins along c": {"Mn": 0.013, "Pd1": 0.012, "Pd2": 0.001, "Pd3": 0.009}, "spins along [110]": {"Mn": 0.015, "Pd1": 0.013, "Pd2": 0.007, "Pd3": 0.003}}}, "structure": {"cell": {"a": 3.929, "c": 7.679}, "sites": [["Mn", "1a", 0, 0, 0], ["Pd", "1c", 0.5, 0.5, 0], ["Pd", "1d", 0.5, 0.5, 0.5], ["Pd", "4i", 0, 0.5, 0.2537], ["Ge", "1b", 0, 0, 0.5]], "relaxed_in": "r²SCAN", "starting_structure": "a calculated one from the Alexandria database"}, "ground_state": {"method": "r²SCAN", "program": "dft", "energy_above_hull_meV_per_atom": 56, "magnetic_order": "ferromagnetic"}, "notes_on_the_results": {"notes": ["Spin–orbit coupling is added to the collinear state by second variation. In r²SCAN the spin moments within atomic spheres are Mn 4.19, Pd1 0.18, Pd2 0.09, Pd3 0.11 μB.", "The spins lie in the plane at right angles to c. Along c they cost 0.124 meV per magnetic atom more, so K = −0.167 MJ/m³, to within about 0.049 from the k-points and how they are summed.", "In meV per magnetic atom, the energy along [110] less that along c is made of −0.026 from spin–orbit coupling in second variation with smearing, −0.037 from removing the smearing and −0.061 from the dipolar fields between the atoms (without a sample's shape). Half the change in each element's spin–orbit energy is Mn −0.015, Pd −0.022, Ge +0.011. That splits what two elements cause together equally between them, and would add up to the first part if second order were exact. The shares leave out what removing the smearing adds, so they are at best a rough guide to which element causes the anisotropy.", "Orbital moments are means over a site's atoms, projected on orthogonalised (Löwdin) atomic orbitals, in second variation, and positive where parallel to the atom's spin.", "As a magnet it has no easy axis, and so no magnetic hardness.", "The dipolar part is summed over the spin density of the run without spin–orbit coupling. It leaves out each atom's field on itself, taking an atom to be all the points that lie nearest to it. With touching spheres as the atoms, it would be −0.060 meV per magnetic atom, in place of −0.061.", "In its projected form, r²SCAN sees the spin density only along the direction that is being tested, so a tilt of the spins away from that direction has no exchange field.", "The finest k-mesh has 3,456 points. The directions' energies are summed on it by tetrahedra, which have no smearing but converge more slowly with the k-mesh. The density, the spin and orbital moments and the elements' shares have a Gaussian smearing of 0.1 eV. The PAW data and the cutoff, of 528 eV, are the defaults of the DFT code."]}, "run_times": {"this_property": ["r²SCAN single point (8 atoms, 432 k-points, spin-polarised): 49 s on 4 vCPUs (Intel Xeon).", "NumPy and SciPy, dipolar sum over the spin density: 9 s on 4 vCPUs (Intel Xeon).", "r²SCAN single point with force-theorem magnetic anisotropy, continued from the converged state (8 atoms, 432 k-points, 3,456-point k-mesh for the non-self-consistent bands, spin-polarised): 7.7 min on 4 vCPUs (Intel Xeon).", "Together these used 35 vCPU-minutes."]}}